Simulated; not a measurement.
{"series": "Wet etching of Si(NHSiH₃)F₂–NHSiH₃, with 3 further water molecules", "what_changes": "the etchant", "about": "These values are gathered from the members' own records, and the series may have further members that aren't given here. A pair of members is compared in the methods that have both. The methods disagree on it if two put it in opposite orders, each by more than any stated margin, and it's otherwise too close to tell if one is within that margin. Signs are counted likewise. A percentage is null where the mean size is within the margin. Agreement between methods doesn't show that they're right.", "quantities": [{"quantity": "the free-energy barrier at 25 °C, in kJ/mol, as the largest rise from the separate reactants, their complex or an intermediate", "methods_and_checks": ["Each cluster is a free molecule, whose name gives the bond that breaks after a dash, or as atoms 1 and 2 of its SMILES, and one step's rate isn't a film's etch rate. The functionals' values are def2-TZVPD single points by PySCF 2.15.1, in SMD water unless another continuum is named, on B3LYP-D4's structures, which a learned potential proposed, and with B3LYP-D4's vibrations. Any CCSD(T) is Psi4 1.11's DLPNO, with MP2's correction to the basis limit and ωB97M-V's solvation. The separate reactants are the cluster alone, and the etchant with its waters, each at 1 mol/L but for water, which is pure. Every method's barrier is along the path whose top is the lowest found by ωB97M-V, though it may start from a minimum beside that path, and every method's highest free energy is on that same path, which needn't be the lowest by the other methods. These calculations missed their check against measurements. ωB97M-V's barriers are 13 kJ/mol (17%) off on average for molecules in water, and order 49 of 53 clearly different pairs rightly, but its differences are about as far off as the measured ones are large. Against films' etch rates it's 27 kJ/mol (30%) off for Si, Ge and their compounds, and 44 (54%) too low for metals' oxides. It orders only 24 of 35 clear pairs of films rightly, and wrongly makes nitride faster than silica in dilute HF, and Ge slower than Si in H₂O₂.", {"for": ["OH⁻", "H₃O⁺ (hydrolysis)", "water, helped by NH₃", "OH⁻ with N(CH₃)₄⁺"], "about": "Water's own path also runs in such a bath, so a barrier above water's doesn't mean that this etchant slows the step."}, {"for": ["two HF", "HF with H₃O⁺", "F⁻ with NH₄⁺", "HF₂⁻ with NH₄⁺", "HF with HCl", "HF with H₃PO₄", "H₃PO₄ with H₃O⁺", "OH⁻ with N(CH₃)₄⁺"], "about": "The etchant's parts start together, and the cost of bringing them together from a dilute bath is left out."}], "members": [{"member": "water", "note": "Associative.", "ωB97M-V": 33.3, "PBE0-D3(BJ)": 37.9, "r²SCAN-D4": 31.0, "LC-ωPBE-D3(BJ)": 37.6, "ωB97M-V in C-PCM": 44.0}, {"member": "OH⁻", "note": "Associative.", "ωB97M-V": 55.0, "PBE0-D3(BJ)": 46.7, "r²SCAN-D4": 43.4, "LC-ωPBE-D3(BJ)": 52.1, "ωB97M-V in C-PCM": 54.2}, {"member": "H₃O⁺ (hydrolysis)", "note": "Associative.", "ωB97M-V": 59.0, "PBE0-D3(BJ)": 58.6, "r²SCAN-D4": 58.1, "LC-ωPBE-D3(BJ)": 62.2, "ωB97M-V in C-PCM": 53.4}, {"member": "HF", "note": "Associative.", "ωB97M-V": 40.1, "PBE0-D3(BJ)": 42.9, "r²SCAN-D4": 33.5, "LC-ωPBE-D3(BJ)": 43.0, "ωB97M-V in C-PCM": 48.0}, {"member": "F⁻", "note": "Associative.", "ωB97M-V": 63.3, "PBE0-D3(BJ)": 61.9, "r²SCAN-D4": 60.4, "LC-ωPBE-D3(BJ)": 64.5, "CCSD(T)": 69.9, "ωB97M-V in C-PCM": 60.3}, {"member": "HF₂⁻", "note": "Associative.", "ωB97M-V": 38.5, "PBE0-D3(BJ)": 41.0, "r²SCAN-D4": 32.6, "LC-ωPBE-D3(BJ)": 45.2, "ωB97M-V in C-PCM": 40.0}, {"member": "two HF", "note": "Associative. Its zero leaves out the coming together of HF and HF from a dilute bath, whose free energy is +4 kJ/mol by ωB97M-V at 1 mol/L, from three waters round each.", "ωB97M-V": 43.0, "PBE0-D3(BJ)": 45.7, "r²SCAN-D4": 42.7, "LC-ωPBE-D3(BJ)": 48.6, "ωB97M-V in C-PCM": 57.4}, {"member": "H₂F₃⁻", "note": "Associative. Its record lists a doubt.", "ωB97M-V": 54.4, "PBE0-D3(BJ)": 49.9, "r²SCAN-D4": 50.5, "LC-ωPBE-D3(BJ)": 59.8, "ωB97M-V in C-PCM": 53.6}, {"member": "HF with H₃O⁺", "note": "Associative. Its zero leaves out the coming together of HF and H₃O⁺ from a dilute bath, whose free energy is +21 kJ/mol by ωB97M-V at 1 mol/L, from three waters round each. Its record lists a doubt.", "ωB97M-V": 53.2, "PBE0-D3(BJ)": 48.3, "r²SCAN-D4": 48.5, "LC-ωPBE-D3(BJ)": 54.7, "ωB97M-V in C-PCM": 59.0}, {"member": "F⁻ with NH₄⁺", "note": "Associative. Its zero leaves out the coming together of F⁻ and NH₄⁺ from a dilute bath, whose free energy is −6 kJ/mol by ωB97M-V at 1 mol/L, from three waters round each. Its record lists a doubt.", "ωB97M-V": 52.1, "PBE0-D3(BJ)": 59.4, "r²SCAN-D4": 54.2, "LC-ωPBE-D3(BJ)": 60.7, "ωB97M-V in C-PCM": 51.5}, {"member": "HF₂⁻ with NH₄⁺", "note": "Associative. Its zero leaves out the coming together of HF₂⁻ and NH₄⁺ from a dilute bath, whose free energy is +11 kJ/mol by ωB97M-V at 1 mol/L, from three waters round each.", "ωB97M-V": 34.9, "PBE0-D3(BJ)": 36.8, "r²SCAN-D4": 31.7, "LC-ωPBE-D3(BJ)": 37.8, "ωB97M-V in C-PCM": 38.4}, {"member": "HF with HCl", "note": "Associative. Its zero leaves out the coming together of Cl⁻, H₃O⁺ and HF from a dilute bath, whose free energy is +45 kJ/mol by ωB97M-V at 1 mol/L, from three waters round each.", "PBE0-D3(BJ)": 54.0, "r²SCAN-D4": 55.9, "LC-ωPBE-D3(BJ)": 61.1, "ωB97M-V in C-PCM": 60.2}, {"member": "HF with H₃PO₄", "note": "Associative. Its zero leaves out the coming together of HF and H₃PO₄ from a dilute bath, whose free energy is +3 kJ/mol by ωB97M-V at 1 mol/L, from three waters round each. Its record lists a doubt.", "ωB97M-V": 44.9, "PBE0-D3(BJ)": 46.6, "r²SCAN-D4": 46.2, "LC-ωPBE-D3(BJ)": 51.1, "ωB97M-V in C-PCM": 53.9}, {"member": "H₃PO₄", "note": "Associative.", "ωB97M-V": 35.4, "PBE0-D3(BJ)": 34.3, "r²SCAN-D4": 28.7, "LC-ωPBE-D3(BJ)": 35.5, "ωB97M-V in C-PCM": 45.2}, {"member": "H₂PO₄⁻", "note": "Associative.", "ωB97M-V": 38.1, "PBE0-D3(BJ)": 39.1, "r²SCAN-D4": 35.8, "LC-ωPBE-D3(BJ)": 38.5, "ωB97M-V in C-PCM": 34.4}, {"member": "H₃PO₄ with H₃O⁺", "note": "Associative. Its zero leaves out the coming together of H₃PO₄ and H₃O⁺ from a dilute bath, whose free energy is +10 kJ/mol by ωB97M-V at 1 mol/L, from three waters round each. Its record lists a doubt.", "ωB97M-V": 56.3, "PBE0-D3(BJ)": 54.1, "r²SCAN-D4": 55.4, "LC-ωPBE-D3(BJ)": 59.0, "ωB97M-V in C-PCM": 62.8}, {"member": "water, helped by NH₃", "note": "Associative.", "ωB97M-V": 37.3, "PBE0-D3(BJ)": 41.7, "r²SCAN-D4": 34.5, "LC-ωPBE-D3(BJ)": 41.8, "ωB97M-V in C-PCM": 42.4}, {"member": "OH⁻ with N(CH₃)₄⁺", "note": "Associative. Its zero leaves out the coming together of C₄H₁₂N⁺ and OH⁻ from a dilute bath, whose free energy is +6 kJ/mol by ωB97M-V at 1 mol/L, from three waters round each. Its record lists a doubt.", "ωB97M-V": 52.1, "PBE0-D3(BJ)": 44.7, "r²SCAN-D4": 41.4, "LC-ωPBE-D3(BJ)": 49.4, "ωB97M-V in C-PCM": 54.2}, {"member": "HO₂⁻, keeping its O–O bond", "note": "Associative.", "ωB97M-V": 46.4, "PBE0-D3(BJ)": 47.5, "r²SCAN-D4": 44.2, "LC-ωPBE-D3(BJ)": 51.0, "ωB97M-V in C-PCM": 51.2}]}, {"quantity": "the path's highest free energy above the separate reactants at 25 °C, in kJ/mol", "methods_and_checks": ["Each cluster is a free molecule, whose name gives the bond that breaks after a dash, or as atoms 1 and 2 of its SMILES, and one step's rate isn't a film's etch rate. The functionals' values are def2-TZVPD single points by PySCF 2.15.1, in SMD water unless another continuum is named, on B3LYP-D4's structures, which a learned potential proposed, and with B3LYP-D4's vibrations. Any CCSD(T) is Psi4 1.11's DLPNO, with MP2's correction to the basis limit and ωB97M-V's solvation. The separate reactants are the cluster alone, and the etchant with its waters, each at 1 mol/L but for water, which is pure. Every method's barrier is along the path whose top is the lowest found by ωB97M-V, though it may start from a minimum beside that path, and every method's highest free energy is on that same path, which needn't be the lowest by the other methods. These calculations missed their check against measurements. ωB97M-V's barriers are 13 kJ/mol (17%) off on average for molecules in water, and order 49 of 53 clearly different pairs rightly, but its differences are about as far off as the measured ones are large. Against films' etch rates it's 27 kJ/mol (30%) off for Si, Ge and their compounds, and 44 (54%) too low for metals' oxides. It orders only 24 of 35 clear pairs of films rightly, and wrongly makes nitride faster than silica in dilute HF, and Ge slower than Si in H₂O₂.", {"for": ["OH⁻", "H₃O⁺ (hydrolysis)", "water, helped by NH₃", "OH⁻ with N(CH₃)₄⁺"], "about": "Water's own path also runs in such a bath, so a barrier above water's doesn't mean that this etchant slows the step."}, {"for": ["two HF", "HF with H₃O⁺", "F⁻ with NH₄⁺", "HF₂⁻ with NH₄⁺", "HF with HCl", "HF with H₃PO₄", "H₃PO₄ with H₃O⁺", "OH⁻ with N(CH₃)₄⁺"], "about": "The etchant's parts start together, and the cost of bringing them together from a dilute bath is left out."}], "members": [{"member": "water", "ωB97M-V": 33.3, "PBE0-D3(BJ)": 37.9, "r²SCAN-D4": 31.0, "LC-ωPBE-D3(BJ)": 37.6, "ωB97M-V in C-PCM": 44.0}, {"member": "OH⁻", "ωB97M-V": 42.4, "PBE0-D3(BJ)": 46.7, "r²SCAN-D4": 36.5, "LC-ωPBE-D3(BJ)": 52.1, "ωB97M-V in C-PCM": 35.7}, {"member": "H₃O⁺ (hydrolysis)", "ωB97M-V": 59.0, "PBE0-D3(BJ)": 58.6, "r²SCAN-D4": 58.1, "LC-ωPBE-D3(BJ)": 62.2, "ωB97M-V in C-PCM": 53.4}, {"member": "HF", "ωB97M-V": 40.1, "PBE0-D3(BJ)": 42.9, "r²SCAN-D4": 33.5, "LC-ωPBE-D3(BJ)": 43.0, "ωB97M-V in C-PCM": 48.0}, {"member": "F⁻", "ωB97M-V": 50.6, "PBE0-D3(BJ)": 56.4, "r²SCAN-D4": 44.9, "LC-ωPBE-D3(BJ)": 60.7, "CCSD(T)": 61.1, "ωB97M-V in C-PCM": 45.3}, {"member": "HF₂⁻", "ωB97M-V": 38.5, "PBE0-D3(BJ)": 41.0, "r²SCAN-D4": 32.6, "LC-ωPBE-D3(BJ)": 45.2, "ωB97M-V in C-PCM": 40.0}, {"member": "two HF", "ωB97M-V": 42.4, "PBE0-D3(BJ)": 45.7, "r²SCAN-D4": 33.9, "LC-ωPBE-D3(BJ)": 45.7, "ωB97M-V in C-PCM": 57.4}, {"member": "H₂F₃⁻", "ωB97M-V": 41.1, "PBE0-D3(BJ)": 46.9, "r²SCAN-D4": 30.0, "LC-ωPBE-D3(BJ)": 51.7, "ωB97M-V in C-PCM": 53.6}, {"member": "HF with H₃O⁺", "ωB97M-V": 40.6, "PBE0-D3(BJ)": 45.6, "r²SCAN-D4": 38.8, "LC-ωPBE-D3(BJ)": 45.8}, {"member": "F⁻ with NH₄⁺", "ωB97M-V": 50.8, "PBE0-D3(BJ)": 59.4, "r²SCAN-D4": 51.0, "LC-ωPBE-D3(BJ)": 60.7, "ωB97M-V in C-PCM": 44.0}, {"member": "HF₂⁻ with NH₄⁺", "ωB97M-V": 34.9, "PBE0-D3(BJ)": 36.8, "r²SCAN-D4": 31.7, "LC-ωPBE-D3(BJ)": 37.8, "ωB97M-V in C-PCM": 38.4}, {"member": "HF with HCl", "ωB97M-V": 39.7, "PBE0-D3(BJ)": 44.7, "r²SCAN-D4": 39.4, "LC-ωPBE-D3(BJ)": 44.3, "ωB97M-V in C-PCM": 40.4}, {"member": "HF with H₃PO₄", "ωB97M-V": 42.9, "PBE0-D3(BJ)": 43.0, "r²SCAN-D4": 36.7, "LC-ωPBE-D3(BJ)": 42.9, "ωB97M-V in C-PCM": 53.9}, {"member": "H₃PO₄", "ωB97M-V": 35.4, "PBE0-D3(BJ)": 34.3, "r²SCAN-D4": 28.7, "LC-ωPBE-D3(BJ)": 35.5, "ωB97M-V in C-PCM": 45.2}, {"member": "H₂PO₄⁻", "ωB97M-V": 38.1, "PBE0-D3(BJ)": 39.1, "r²SCAN-D4": 35.8, "LC-ωPBE-D3(BJ)": 38.5, "ωB97M-V in C-PCM": 33.2}, {"member": "H₃PO₄ with H₃O⁺", "ωB97M-V": 56.3, "PBE0-D3(BJ)": 54.1, "r²SCAN-D4": 55.4, "LC-ωPBE-D3(BJ)": 59.0, "ωB97M-V in C-PCM": 62.8}, {"member": "water, helped by NH₃", "ωB97M-V": 37.3, "PBE0-D3(BJ)": 41.7, "r²SCAN-D4": 34.5, "LC-ωPBE-D3(BJ)": 41.8, "ωB97M-V in C-PCM": 42.4}, {"member": "OH⁻ with N(CH₃)₄⁺", "ωB97M-V": 23.9, "PBE0-D3(BJ)": 25.1, "r²SCAN-D4": 21.4, "LC-ωPBE-D3(BJ)": 28.1, "ωB97M-V in C-PCM": 17.4}, {"member": "HO₂⁻, keeping its O–O bond", "ωB97M-V": 40.4, "PBE0-D3(BJ)": 41.3, "r²SCAN-D4": 34.0, "LC-ωPBE-D3(BJ)": 46.7, "ωB97M-V in C-PCM": 38.2}]}, {"quantity": "the free energy of the whole reaction with the neutral reagent, between separate molecules with no explicit water at 25 °C, in kJ/mol", "methods_and_checks": ["Each cluster is a free molecule, whose name gives the bond that breaks after a dash, or as atoms 1 and 2 of its SMILES, and one step's rate isn't a film's etch rate. The functionals' values are def2-TZVPD single points by PySCF 2.15.1, in SMD water unless another continuum is named, on B3LYP-D4's structures, which a learned potential proposed, and with B3LYP-D4's vibrations. Any CCSD(T) is Psi4 1.11's DLPNO, with MP2's correction to the basis limit and ωB97M-V's solvation. The separate reactants are the cluster alone, and the etchant with its waters, each at 1 mol/L but for water, which is pure.", "Against eight measured equilibria, ωB97M-V's net reactions are 28 kJ/mol (109%) too favourable for the four in which HF replaces a borate's OH, and 6 (47%) off on average for the rest.", {"for": ["HF"], "about": "Against the NBS tables (Wagman et al., J. Phys. Chem. Ref. Data 11, Suppl. 2, 1982), ωB97M-V in SMD hydrates a lone HF 14 kJ/mol (43%) too weakly, and a water 4 kJ/mol (16%) too strongly, which by itself makes the side with HF too high."}], "members": [{"member": "water", "ωB97M-V": -32.8, "PBE0-D3(BJ)": -29.5, "r²SCAN-D4": -36.4, "LC-ωPBE-D3(BJ)": -27.0, "CCSD(T)": -32.8, "ωB97M-V in C-PCM": -38.8}, {"member": "HF", "ωB97M-V": -54.6, "PBE0-D3(BJ)": -50.3, "r²SCAN-D4": -60.8, "LC-ωPBE-D3(BJ)": -46.9, "CCSD(T)": -56.7, "ωB97M-V in C-PCM": -57.0}, {"member": "H₃PO₄", "ωB97M-V": -17.7, "PBE0-D3(BJ)": -15.4, "r²SCAN-D4": -19.9, "LC-ωPBE-D3(BJ)": -15.2, "CCSD(T)": -18.8, "ωB97M-V in C-PCM": -19.4}], "agreement": {"margin": 4.0, "all methods": {"on_each_member's_sign": {"agree": 3, "disagree": 0}, "on_each_pair's_order": {"agree": 3, "disagree": 0}}, "PBE0-D3(BJ) against ωB97M-V": {"on_each_member's_sign": {"agree": 3, "disagree": 0}, "on_each_pair's_order": {"agree": 3, "disagree": 0}, "mean_difference": 3.3, "mean_absolute_difference_as_percent_of_the_mean_size": 9.4, "mean_absolute_difference_in_changes_between_members_as_percent_of_their_mean_size": 5.4}, "r²SCAN-D4 against ωB97M-V": {"on_each_member's_sign": {"agree": 3, "disagree": 0}, "on_each_pair's_order": {"agree": 3, "disagree": 0}, "mean_difference": -4.0, "mean_absolute_difference_as_percent_of_the_mean_size": 11.4, "mean_absolute_difference_in_changes_between_members_as_percent_of_their_mean_size": 10.8}, "LC-ωPBE-D3(BJ) against ωB97M-V": {"on_each_member's_sign": {"agree": 3, "disagree": 0}, "on_each_pair's_order": {"agree": 3, "disagree": 0}, "mean_difference": 5.33, "mean_absolute_difference_as_percent_of_the_mean_size": 15.2, "mean_absolute_difference_in_changes_between_members_as_percent_of_their_mean_size": 14.1}, "CCSD(T) against ωB97M-V": {"on_each_member's_sign": {"agree": 3, "disagree": 0}, "on_each_pair's_order": {"agree": 3, "disagree": 0}, "mean_difference": -1.07, "mean_absolute_difference_as_percent_of_the_mean_size": 3.0, "mean_absolute_difference_in_changes_between_members_as_percent_of_their_mean_size": 5.7}, "ωB97M-V in C-PCM against ωB97M-V": {"on_each_member's_sign": {"agree": 3, "disagree": 0}, "on_each_pair's_order": {"agree": 3, "disagree": 0}, "mean_difference": -3.37, "mean_absolute_difference_as_percent_of_the_mean_size": 9.6, "mean_absolute_difference_in_changes_between_members_as_percent_of_their_mean_size": 11.7}}}]}